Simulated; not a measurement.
{"formula": "Ge", "space_group": "P6_3/mmc", "property": "point defect", "of": {"defect": "P on Ge's site", "site": ["Ge", "4f", "1/3", "2/3", 0.1559]}, "method": {"name": "r²SCAN supercell at one k-point, searched from several starting structures in PBEsol, corrected for its size, and set against HSE06's band edges", "program": "VASP 6.6.1, with our DFT code for the band edges and the permittivity, and pydefect 0.10.1 for the correction", "known_error": "Twenty donors' levels were 0.15 eV from measured ones on average, but the seven deeper than 0.1 eV were 0.4 off and the worst 1.4; formation energies were 0.5 eV off for Schottky and Frenkel pairs, nearly all in halides, and a like calculation of neutral oxygen vacancies was 0.8 eV off."}, "notes": ["Only the nearest neighbours are listed, so longer bonds may be left out."], "caution": "Some of these results are doubtful; see the notes after them.", "values": {"host_band_gap_eV": 0.57, "stable_charges": [1, 0], "transition_levels": [{"charges": "+1/0", "above_valence_band_eV": 0.56, "below_conduction_band_eV": 0.01, "kind": "shallow donor"}], "formation_energy_with_fermi_level_at_valence_band_top_eV": {"+1": 0.24, "0": 0.8, "-1": 1.92}, "formation_energy_with_fermi_level_in_mid_gap_eV": 0.53, "growth_for_these_energies": {"favours_the_defect": "most", "chemical_potentials_from_elements_at_0_K_eV": {"P": -0.05, "Ge": 0.0}, "in_equilibrium_with": ["the phases into which the crystal would decompose, in its place", "elemental Ge", "solid GeP from the Materials Project"]}}, "measured": ["Measured on Ge (Fd-3m): defect level below the conduction band 0.0126 eV (for P, donor).", "Measured on Ge (Fd-3m): defect level below the conduction band 0.0125 eV (for P, donor, optical ionization energy).", "Measured on Ge (Fd-3m): defect level below the conduction band 12.76 meV (for P, donor).", "Measured on Ge (Fd-3m): defect level below the conduction band 12.9 meV (for P, donor).", "Measured on Ge (Fd-3m): defect level below the conduction band 12.76 meV (for P, substitutional donor)."], "structure": {"cell": {"a": 4.004, "c": 13.144}, "sites": [["Ge", "4e", 0, 0, 0.0932], ["Ge", "4f", "1/3", "2/3", 0.1559]], "relaxed_in": "r²SCAN", "starting_structure": "a calculated one from the Materials Project"}, "ground_state": {"method": "r²SCAN", "program": "our DFT code", "energy_above_hull_meV_per_atom": 8, "magnetic_order": "none"}, "notes_on_the_results": {"notes": ["Charges from +1 to −1 were calculated, in a supercell of 56 atoms whose images lie 10.6 Å apart. There, at one mean-value k-point, away from Γ, VASP relaxed ten defect structures with PBEsol, and then, with r²SCAN, the best at each charge that the defect held. A relaxation stops, often at its first step in the second functional, once it is predicted to gain under 4 meV more in the first or 8 meV in the second, and that gain is counted. One that runs out of steps may have up to 50 meV left. The size correction (after Kumagai and Oba) uses a static permittivity of 14.6 to 15.7 by axis, from our DFT code's perturbation theory with r²SCAN. That functional gives this crystal a direct gap of only 0.27 eV, so the permittivity is a rough one, from a coarse k-mesh that avoids the points of high symmetry. Of two sites it is on the one that is lowest at a charge of +1, by 0.00 eV in PBEsol. Its other charges were started only there, and on another site its levels may differ.", "Aligned by the mean electrostatic potential, HSE06's valence-band top lies 0.11 eV below r²SCAN's, and its conduction-band bottom 0.17 eV above r²SCAN's, whose gap is 0.28 eV with the supercell's settings. Unless it is said below, a deep level stays put while those edges move, so its depth changes by that edge's shift.", "The level (+1/0) is shallow: no deeper state of its electron was found by a search that began in PBEsol, and a hydrogen-like model with a calculated band mass of 0.13 free-electron masses binds it by under 0.01 eV. No negative state was found to be stable in the gap (though the crossing (+1/−1) lies only 0.27 eV inside the conduction band).", "At a charge of +1, it has 4 Ge at 2.40 to 2.44 Å, where Ge had 4 Ge at 2.46 Å.", "At a charge of −1 it or the atoms near it can rearrange, but the best such structure that was found misses being stable by 0.54 eV where it comes nearest: it has 3 Ge at 2.34 Å, where Ge had 4 Ge at 2.46 Å (of which 1 Ge is now 3.26 Å away), and lies 1.2 Å off the site.", "These energies put the crystal 8 meV per atom above its competing phases of other formulas, which is within the functional's error, so it is taken as level with them, which narrows the chemical potentials' range or fixes them.", "At a charge of −1 the extra electrons spread widely from each of the search's usual starting structures that settled in PBEsol, whose conduction band lies too low. So three distorted starting structures were relaxed again at a k-point where that band lies 0.62 eV higher. The lowest structure that kept those electrons localised was relaxed in r²SCAN at the usual k-point, and kept them there too.", "The remaining notes are on the crystal's structure and ground state.", "Another structure of this formula, a measured one (COD 9011999) in space group Fd-3m, lies 7 meV per atom below the crystal.", "In r²SCAN, a gap as narrow as this crystal's is often half the real one, or less."]}, "run_times": {"this_property": ["Our DFT code, r²SCAN single point (8 atoms, 72 k-points): 5 s on 4 vCPUs (AMD EPYC).", "Our DFT code, HSE06 single point with band energies, 2 runs (8 atoms, 98 k-points): 35 s (bands at 1 k-point) and 49 s (bands at 3 k-points) on 16 vCPUs (AMD EPYC).", "Our DFT code, r²SCAN single point with band energies (8 atoms, 147 k-points, bands at 4 k-points): 6 s on 4 vCPUs (AMD EPYC).", "Our DFT code, r²SCAN DFPT permittivity and Born charges with their ground state (8 atoms, 72 k-points): 4.7 min on 4 vCPUs (AMD EPYC).", "Our DFT code, r²SCAN DFPT Γ-point phonons with their ground state (8 atoms, 72 k-points): 3.4 min on 16 vCPUs (AMD EPYC).", "pydefect, finite-size charge corrections, 10 runs: 2 to 3 s each on 4 vCPUs (Intel Xeon), summing to 26 s.", "Its runs, timed or not, include those on the perfect crystal, and any on an element, but not those behind its hull of competing phases."]}}